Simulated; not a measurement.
{"formula": "Co3Se4", "space_group": "Fd-3m", "property": "effective masses", "method": {"name": "r²SCAN without spin–orbit coupling or phonons, as the bare bands' conductivity masses, averaged over each edge's carriers at 300 K", "program": "The DFT code and BoltzTraP2 26.3.1", "known_error": "We have no test on magnets, whose masses depend strongly on the functional."}, "notes": ["The distance to the next band is the least at one k-point, among the states within 0.1 eV of the edge.", "Spin–orbit coupling splits a degenerate valence top, and in our tests on nine cubic crystals made the holes' density-of-states mass 1.8 times lighter.", "The moments are held in their order, which a real crystal may have lost at 300 K. Another order, even of nearly the same energy, can halve or double a heavy mass.", "Coordinates of k are in the reciprocal axes of the conventional cell.", "The remaining notes are on the crystal's structure and ground state.", "r²SCAN's large moments can open a gap in a chalcogenide or pnictide of Fe, Co or Ni that is really a metal, as FeSe is, though a real gap may also be over twice as wide.", "r²SCAN can choose the wrong magnetic order, or give one to a crystal that really has none."], "caution": "Some of these results are doubtful; see the notes after them.", "structure": {"origin_choice": 2, "cell": {"a": 9.983}, "sites": [["Co", "8a", 0.125, 0.125, 0.125], ["Co", "16d", 0.5, 0.5, 0.5], ["Se", "32e", 0.2618, 0.2618, 0.2618]], "relaxed_in": "r²SCAN", "starting_structure": "a calculated one from the Materials Project"}, "values": {"electron_mass_mₑ": 1.1, "electron_density_of_states_mass_mₑ": 4.5, "effective_density_of_conduction_states_at_300_K_per_cm3": 2.4e+20, "conduction_bottom_at": "near k = (1, 0.08, 0.08)", "distance_to_the_next_conduction_band_of_its_spin_eV": 0.0, "hole_mass_mₑ": 0.91, "hole_density_of_states_mass_mₑ": 7.5, "effective_density_of_valence_states_at_300_K_per_cm3": 5.1e+20, "valence_top_at": "L", "distance_to_the_next_valence_band_of_its_spin_eV": 0.0}, "ground_state": {"method": "r²SCAN", "program": "dft", "energy_above_hull_meV_per_atom": 0, "magnetic_order": "antiferromagnetic", "kind_of_order_is_decided_in_this_method": false}, "notes_on_the_results": {"notes": ["Two bands of one spin meet at the valence top.", "HSE06 puts the valence top near k = (0.33, 0.33, 0.33), so the holes' masses may differ from these.", "The gap of these bands, 0.34 eV, is well under HSE06's, 1.19, but HSE06 can overstate the gaps of such compounds, so either may be the nearer.", "The real crystal may be a metal, without these band edges.", "The remaining notes are on the crystal's structure and ground state.", "The magnetic order is undecided, since the states that were compared may fill their orbitals differently."]}, "run_times": {"this_property": ["r²SCAN single point with band energies, 6 runs (14 atoms, 6×6×6 k-mesh, spin-polarised): from 20 s (bands at 16 k-points) to 94 s (bands at 320 k-points) on 16 vCPUs (AMD EPYC), summing to 5.3 min.", "r²SCAN single point with band energies (14 atoms, 6×6×6 k-mesh, bands at 2 k-points, spin-polarised): 35 s on 4 vCPUs (AMD EPYC).", "BoltzTraP2, band interpolation and Boltzmann transport (14 atoms, 12 bands, 434 irreducible k-points): 16 s on 4 vCPUs (AMD EPYC).", "Together these used 89 vCPU-minutes."]}}